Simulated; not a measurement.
{"film": "RuSi", "face": "CsCl-type RuSi(110)", "precursor": "RuO4", "co_reactants": ["SiH3Cl"], "about": "A calculated cycle of thermal atomic layer deposition (ALD), in growth on one face of the film itself, so it says nothing of nucleation on another material. Its values are calculated, and use a measurement only where they say so. The precursor and the process may never have been tried, and volatility wasn't calculated. * marks an adsorbed species, (g) a gas and (s) a solid. Formulas show which atoms are joined, and no multiple bonds.", "caveat": "In rev-vdW-DF2's tests of this slab with Cl, CO and an adatom, a finer k-mesh than the energies' moved an energy of adsorption by up to 0.03 eV (1.5%), a wider cell (where the site was the same) by 0.02 eV (1.1%), and more held layers by 0.04 eV (2.2%), where the percentages are of those energies' mean size. The film is taken to be this form of the crystal, though it may grow in another, or be amorphous.", "conditions": "RuO4 at 10 Pa for 2 s, then SiH3Cl at 100 Pa for 10 s, each followed by 5 s in vacuum.", "method": {"slab": "The slab was cut from the crystal at rev-vdW-DF2's lattice (a = 2.931 Å), and is 6.3 Å thick, with its lowest 50% of atoms held and Ru and Si outermost. In rev-vdW-DF2 it had the lowest surface energy of 8 endings of 5 low-index faces that aren't polar, each in its smallest cell, at chemical potentials midway between those of the film's equilibria with its two neighbouring solids.", "dft": "Plane-wave PAW DFT in our DFT code. Each adsorbed fragment and each step was calculated alone on a slab about 11 to 14 Å wide. Learned potentials proposed poses and paths, and rev-vdW-DF2 gave the structures and the adsorbates' harmonic vibrations. r²SCAN+rVV10, optB88-vdW and RPBE are single points on those. optB88-vdW is close kin to rev-vdW-DF2, so their agreement shows little. RPBE has no dispersion, and can leave a molecule unbound on those structures, which acts as a false barrier to its landing, so its kinetics means little for bulky precursors.", "network": "The steps were listed by rule: the loss of each ligand, the scissions of small fragments, chosen transfers of H and of ligands, and the ways to volatile products. A step outside that list may be faster. A metal complex or silane that any of our cycles doses is taken only in the pose in which it lands, even where a step makes it on the face. Some have a form that is lower by 0.2 to about 2 eV, so such a step can be far too slow.", "rates": "Harmonic transition-state theory, on the adsorbates' own modes less a saddle's lowest, with those under 50 cm⁻¹ raised to that, and ideal gases with their full entropy. There's no tunnelling, and equivalent paths count once. Diffusion and a molecule's landing in its adsorbed state are assumed to have no barrier. An atom joins or leaves a solid, with no barrier, as a bare adatom. On a flat face a lone one usually lies well above the solid, so the last ligand may leave more easily at a real step or island. A metal atom can also do so with one of the face's O, as at a kink, and in a further run with one halogen. Either can give etching, which may or may not be real. Where DFT's layers of a compound film's own elements, or of Al or Zn, gather into islands, atoms also pass straight between those and the solids, which can speed etching as well as growth, though a step's values are a lone adatom's. Other atoms first have to leave theirs.", "simulation": "Our own mean-field rate equations, with 15 sites a nm² and nothing fitted to measurements, ran from the clean face for up to 100 cycles. Residues can go on building up for thousands, so even a growth that isn't marked as still changing may later fall, or stop. By-products never return, one with a metal, Si or B but no C or H leaves no faster than its vapour pressure in that functional allows (where it isn't also a reactant, and the calculated solids and 100 Pa of O2 can make it up; RPBE's is often many powers of ten above the others', and can give false etching), and the face keeps its structure. In a cycle, residues stay on top and block the face, and a solid that their chemical potentials favour is only noted. The precursor was also run by itself, on the steps that all its cycles on this face share, and once more with its metal's carbides, nitrides, oxides and phosphides free to grow and one atomic layer of the film within reach. Any carbon of its own can also become graphite, with no barrier, in a third such run, and in no other. In those three its own O, and its N except on a nitride, are crowded as its other fragments are. No other solid has a surface of its own, so the model can miss the growth of an oxide that ends a real window. The cycles ended sooner only where they repeated exactly, or were very slow to integrate. Any others are marked as still changing if their deposit varied by over 5% plus 0.005 atoms a nm² in the last 30, unless they swing. A swing's mean can depend on the time steps. The metal and each calculated compound of the film's two elements can grow, with no barrier to nucleation or to mixing, though a bare metal atom reaches a compound only through its pure solid, and one atomic layer of the earlier film can react in each cycle, or in the whole of a reactant's run by itself. Many windows rest on that depth. Si or B that nothing takes up stays adsorbed, so its dose limits itself by assumption. Bare foreign adatoms that are under 1e-20 a site name no solid, unless the face also holds islands of them, or bare carbon chains. A gas whose solids weren't calculated is assumed to have another halide's vapour pressure: RuCl3 takes RuI3's. In rev-vdW-DF2 at 300 °C, 37 pairs of one metal's like chlorides, bromides and iodides, of which at least one was under 100 Pa, differed by a mean 0.8 powers of ten (6% of the free energy of vaporisation), and Mo's and Rh's fluorides by up to 4.", "crowding": "A fragment's binding weakens as in DFT's layers of it, or of one with the same two or more atoms other than H, and steeply beyond the densest, which a small cell can make too sharp for a large ligand. Any other, and NH3, is raised by the layer's spreading pressure times its van der Waals footprint, and if it's volatile by at most its binding. Any attraction in DFT's layers is left out, unless single atoms gather into islands. A gas with a calculated vapour pressure counts as volatile above 1e-4 Pa, a sharp switch that can itself start or stop the growth. Only this cycle's own layers lend their curves, so another cycle on this face may crowd the same fragment differently. A molecule that may lie on top of the layer takes almost no room, so one that evaporates slowly can pile up past a layer. A metal complex's saddle is raised as its reactants are, and any other by the mean of its two sides. There are no hydrogen bonds between unlike species, so NH3 and H2O are hindered too much. In 5678 of our rev-vdW-DF2 calculations of a fragment or a saddle in a layer of another, made after this rule was chosen, the mean rise was 0.52 eV, and 0.80 eV by this rule, whose mean error was 0.50 eV (77% of the rises' mean size). 40% of those layers were of O, CO, Cl or F, and 75% on pure metals. A full layer can jam, since a step's products need their whole size in it, which can give a false lack of growth. Growth can be very sensitive to those sizes: making one residue 7% smaller cut one cycle's a hundredfold, and giving fragments that differ only in H their own sizes, in place of one, moved some onsets by over 200 K, in several functionals alike. The model also assumes that H crowds only H, that bare metal atoms crowd only each other, that a co-reactant's own O, N, halogen, Si, B, Al or Zn species crowd only each other (but for O beside a halide or oxide precursor), and that all the rest crowd each other. In DFT's layers those groups do crowd each other. The assumption stands in for a real layer's defects and for reactions on top of it, so the groups' amounts can add up to more than a real face holds. One further run has a single group."}, "checks_against_measurements": ["This model missed our pass mark against published processes (70% of each outcome right, and temperatures within 50 K, better than guessing their median and 75% in order). So did an earlier version, whose cases guided its changes. It ran at its own doses, on flat faces, and is fitted to no case, but wasn't built blind to any. Growth counted, self-limited or not, at any temperature that the paper tried, unless one foreign solid stayed favoured. The figures are rev-vdW-DF2's. Its new cases are too few for a pass. Of 6 processes that grew the metal, it grew it in 3, but all of those are just old cases with one more dose. In 6 that grew an oxide or a nitride, it grew no metal, but nothing else either. For 7 precursors, its temperatures of decomposition were a mean 219 K from the published ones (42% of the absolute temperature; +162 K with its sign), or 120 K (23%; +40 K) if their carbon can become graphite, against 85 K for guessing their median. Many of the published ones are only upper bounds, and one is disputed. On the old cases, which are no test of the changes, it grew the metal in 19 of the 24 that did (RPBE in 4, and rev-vdW-DF2 in 2 if every adsorbate crowds every other), and wrongly in 3 of the 11 that didn't. It was off by 78 K (16%; +58 K) in 18 lowest reported temperatures of growth, against 47 K for guessing, and by 267 K (50%; +255 K) in 8 of decomposition, or 126 K (24%; +37 K) with graphite, against 86 K. Temperatures outside 50 to 650 °C count as those ends, and without graphite 9 of the 15 precursors didn't decompose below 650 °C. Most of the processes that grew the metal burn the ligands of Ru, Rh or Ir, and none confirms the model's growth from a chloride, or of a silicide or an aluminide.", "Against the tabulated enthalpies of 26 whole reactions of 12 precursors (halides, carbonyls and RuO₄), for each molecule of precursor, the mean absolute error was 1.57 eV (47% of the mean size) in rev-vdW-DF2, 1.59 (47%) in r²SCAN+rVV10, 1.94 (57%) in optB88-vdW and 1.76 (52%) in RPBE. Every one was too far uphill in every method, so the methods' spread doesn't show this error. VASP repeated three of them in all but RPBE, and was a further 0.05 to 0.36 eV uphill (2% to 13% of the error). In rev-vdW-DF2, 93 differences between them of over 0.3 eV (5.1 on average) were 15% off, and 95% had the right sign. So rev-vdW-DF2 missed our pass mark (0.5 eV and 15%). For 3 that burn two precursors' ligands, the mean absolute error was 5.53 eV (8.9% of the mean size) in rev-vdW-DF2, 4.46 (7.1%) in r²SCAN+rVV10, 5.67 (9.1%) in optB88-vdW and 4.88 (7.8%) in RPBE. So rev-vdW-DF2 missed our pass mark (the same).", "Against 15 barriers of small molecules on Ru, Rh, Ir and NiAl, derived from measurements (three are those of functionals that match molecular beams, one of them RPBE), the mean absolute error was 0.41 eV (46% of the mean size) in rev-vdW-DF2, 0.50 (55%) in r²SCAN+rVV10, 0.35 (39%) in optB88-vdW and 0.16 (18%) in RPBE. On average rev-vdW-DF2 put the 7 from the gas 0.56 eV (77%) too low, the 5 splittings on the surface 0.29 eV (31%) too low and the 3 recombinations 0.28 eV (22%) too high. In rev-vdW-DF2, 29 differences between them of over 0.2 eV (0.87 on average) were 58% off, and 86% had the right sign. So rev-vdW-DF2 missed our pass mark (0.2 eV and 25%, with differences under 50% off and 85% right in sign). RPBE met it. Trends between faces are barely tested. No measured case had a halogen, a precursor or a large ligand, or was on Mo or a silicide.", "Against 9 binding energies of H, O and small molecules on Ru, Rh and Ir, derived from measurements, the mean absolute error was 0.33 eV (29% of the mean size) in rev-vdW-DF2, 0.49 (43%) in r²SCAN+rVV10, 0.33 (29%) in optB88-vdW and 0.29 (25%) in RPBE. In rev-vdW-DF2, all of them were too strong. RPBE's error is mostly that of NH₃ and two alkanes, which it binds too weakly or not at all. In rev-vdW-DF2, 7 differences between them of over 0.2 eV (0.61 on average) were 25% off, and 100% had the right sign. So rev-vdW-DF2 missed our pass mark (0.2 eV and 25%, with differences under 50% off and 85% right in sign). Trends between faces are barely tested. No measured case had a halogen, a precursor or a large ligand, or was on Mo or a compound."], "this_network": {"fragments": 43, "steps": {"with a saddle": 52, "with no saddle on their lowest proposed path": 2, "with an estimated top": 1, "dropped, since a fragment of theirs falls apart by itself": 1, "left out for want of a value": 4}, "layers": 9, "species_left_out_for_want_of_a_value": ["RuO3*"], "left_out": ["RuO3(OH)* → RuO3* + OH*", "RuO3(OH)* + H* → RuO3* + H2O*", "RuO3* → RuO2* + O*", "RuO4* → RuO3* + O*"]}, "how_steps_are_given": "Each functional's list is the reaction energy and the barrier (electronic, in eV), and log10 of the rate constant per second at 200, 300 and 400 °C. All are for the bare face, and count from reactants that lie apart, so crowding changes them. A rate is the constant times each reactant's coverage, and a landing's is for one site at its dose's pressure. The bonds and the prefactor are rev-vdW-DF2's, and the prefactor goes with the electronic barrier at 300 °C. The lists of fastest steps rank only scissions, chosen transfers and desorption, and not additions or most other reverse steps, which may be faster.", "cycle": {"no_result": "The steps that have a value don't close into a cycle that gives only the film and gases."}, "competing_reactions": {"fastest_steps_of_each_reactant_and_ligand": {"RuO4*": [{"step": "RuO4* → RuO4(g)", "rev-vdW-DF2": [4.74, 4.74, -32.5, -23.8, -17.7], "r²SCAN+rVV10": [5.44, 5.44, -39.9, -29.9, -22.9], "optB88-vdW": [5.25, 5.25, -37.9, -28.3, -21.6], "RPBE": [3.15, 3.15, -15.5, -9.8, -5.8], "log10_prefactor": 17.9}], "SiH3Cl*": [{"step": "SiH3Cl* → SiH2Cl* + H*, with no saddle by assumption", "note": "Many starts of SiH3Cl* fell apart as they relaxed on the learned potential PET-MAD, so the simulation lets it split and rejoin with no saddle, beside any path that has one. DFT didn't test that.", "reaction_energy_eV": {"rev-vdW-DF2": -0.01, "r²SCAN+rVV10": 0.03, "optB88-vdW": -0.04, "RPBE": 0.01}}, {"step": "SiH3Cl* → SiH2Cl* + H*", "rev-vdW-DF2": [-0.01, 0.33, 10.4, 10.9, 11.3], "r²SCAN+rVV10": [0.03, 0.42, 9.4, 10.1, 10.7], "optB88-vdW": [-0.04, 0.33, 10.4, 10.9, 11.3], "RPBE": [0.01, 0.38, 9.9, 10.5, 11.0], "bonds_at_the_saddle": "Si–H 3.26 Å", "log10_prefactor": 13.9}, {"step": "SiH3Cl* → SiH3* + Cl*", "rev-vdW-DF2": [0.34, 0.8, 4.7, 6.1, 7.1], "r²SCAN+rVV10": [0.43, 0.87, 3.9, 5.5, 6.6], "optB88-vdW": [0.29, 0.83, 4.3, 5.8, 6.9], "RPBE": [0.48, 1.01, 2.4, 4.2, 5.5], "bonds_at_the_saddle": "Si–Cl 2.86 Å", "log10_prefactor": 13.1}, {"step": "SiH3Cl* → SiH3Cl(g)", "rev-vdW-DF2": [1.68, 1.68, -1.1, 1.9, 4.0], "r²SCAN+rVV10": [1.9, 1.9, -3.4, 0.0, 2.4], "optB88-vdW": [1.5, 1.5, 0.9, 3.6, 5.4], "RPBE": [0.93, 0.93, 6.9, 8.5, 9.7], "log10_prefactor": 16.7}]}, "by_thermodynamics": {"about": "Each reactant's most favourable overall reaction by itself or with the film, whatever its rate, among the calculated solids and this network's gases, by rev-vdW-DF2's free energy at 300 °C.", "RuO4": {"reaction": "2 RuSi(s) + RuO4(g) → 2 SiO2(s) + 3 Ru(s)", "electronic energy, and free energy at 200, 300 and 400 °C with each gas at 1 bar, in eV": {"rev-vdW-DF2": [-11.73, -10.51, -10.29, -10.06], "r²SCAN+rVV10": [-12.92, -11.7, -11.47, -11.25], "optB88-vdW": [-12.42, -11.2, -10.97, -10.75], "RPBE": [-9.77, -8.55, -8.32, -8.1]}, "agreement": "The functionals agree on the sign at 300 °C, where they differ by up to 3.15 eV, or 31% of its mean size."}, "SiH3Cl": {"reaction": "3/2 RuSi(s) + SiH3Cl(g) → 3/4 Ru2Si3(s) + 1/4 SiCl4(g) + 3/2 H2(g)", "electronic energy, and free energy at 200, 300 and 400 °C with each gas at 1 bar, in eV": {"rev-vdW-DF2": [-0.65, -0.96, -1.01, -1.07], "r²SCAN+rVV10": [-0.55, -0.85, -0.91, -0.97], "optB88-vdW": [-0.64, -0.95, -1.0, -1.06], "RPBE": [-0.43, -0.73, -0.79, -0.85]}, "agreement": "The functionals agree on the sign at 300 °C, where they differ by up to 0.22 eV, or 24% of its mean size."}}, "decomposition_in_the_gas": {"method": "Single points in Gaussian bases in our DFT code, on PBE0-D3(BJ) structures, for the single steps that a search with the learned potential OrbMol-v2 found likeliest. Saddles have transition-state theory's rates, and bonds that break without one a ceiling, from rejoining at every collision. The rates are for 10 Pa of the vapour in 100 Pa of N2, and are forward ones alone, so less is lost where the products rejoin. Surfaces, chains and routes of several steps aren't counted, and can be far faster. Against 5 measured rates of silanes' and aluminium alkyls' eliminations at high pressure, the rates were off by a mean factor of 18.1 in ωB97M-V, 19.8 in PBE0-D3(BJ) and 86.0 in r²SCAN-D4. As free-energy barriers, in ωB97M-V, 8 differences between them of over 0.2 eV (0.68 on average) were 29% off, and 100% had the right sign. So ωB97M-V missed our pass mark (tenfold, with differences under 50% off and 85% right in sign). No transition metal's rate was checked, nor the slowing at low pressure. These rates aren't in the simulation.", "RuO4": {"fastest_at_400_°C": "RuO4 → RuO3 + O", "doubts": ["Some of these results are doubtful; see the notes after them."], "log10 of a ceiling on the calculated channels' forward rate per second at 200, 300 and 400 °C": {"ωB97M-V": [-20.2, -14.3, -10.3], "PBE0-D3(BJ)": [-25.2, -18.4, -13.7], "r²SCAN-D4": [-33.4, -25.1, -19.3], "ωB97M(2)": [-27.5, -20.3, -15.3], "CCSD(T)": [-25.0, -18.2, -13.6]}, "notes_on_the_results": {"doubts": ["The total lacks RuO4 → RuO2 + O2, which has no rate but may be faster."]}}, "SiH3Cl": {"fastest_at_400_°C": "SiH3Cl → SiHCl + H2", "log10 of the calculated channels' forward rate per second at 200, 300 and 400 °C": {"ωB97M-V": [-16.1, -11.2, -7.7], "PBE0-D3(BJ)": [-14.9, -10.2, -6.9], "r²SCAN-D4": [-14.4, -9.8, -6.6], "ωB97M(2)": [-17.2, -12.1, -8.5], "CCSD(T)": [-16.5, -11.5, -8.0]}}}}, "simulated_growth": {"no_result": "Whether it grows is unknown, since a step or a species that a cycle may need has no value."}}